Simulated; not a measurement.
{"subject": "Diffusion of one Mo adatom on Al(111) with Au in a quarter of its top layer", "series": ["Adatoms on Al(111) with Au in a quarter of its top layer, in which the adatom changes", "Mo adatoms on Al(111), with a solute in a quarter of its top layer, in which the solute changes"], "substrate": "The cell has Al₆₀Au₄ and one adatom, in 11.28 × 11.28 Å at 60°, and is 22.4 Å high. It was cut from the fcc crystal (a = 3.990 Å in r²SCAN+rVV10), with close-packed rows along x, and its lowest 32 atoms are held. The added element's arrangement is a chosen model, p(2×2), and wasn't compared with others, such as mixed, clustered or misfitted ones. The clean slab was relaxed in each semilocal method, also from one random shake, which found nothing lower by over 0.02 eV. No other reconstruction was tried, whatever the real face does.", "method": {"r²SCAN+rVV10": "Plane-wave PAW in the DFT code, with a cutoff of 450 eV (the middle of a smooth one), 3 × 3 k-points centred on Γ, Gaussian smearing of 0.15 eV extrapolated to zero, and a dipole correction. Spin is collinear, with a free moment. Each site and saddle is converged to 0.03 eV/Å on DFT's own forces, and each saddle's DFT curvature along its path is negative or nearly zero, unless a doubt says otherwise. Forces had an SCF tolerance of 1e-6 eV an atom, which is looser than the default. Each energy had the default, and the program's search for lower electronic states.", "PBEsol": "Converged in the same way at its own lattice constant (+0.6%), with a cutoff of 420 eV. r²SCAN+rVV10's points didn't give its barriers, so it had a search of its own, from those paths.", "RPBE": "Converged in the same way at its own lattice constant (+1.9%), with a cutoff of 420 eV. r²SCAN+rVV10's points didn't give its barriers, so it had a search of its own, from those paths.", "search": "The learned potential PET-MAD-S v1.6.0 and then PET-OMat-S v1.0.0, corrected to this case's 58 r²SCAN+rVV10 points, proposed the structures. From 9 unlike places it found 3 sites and traced 5 paths between sites, and 6 exchanges with one surface atom, of which DFT followed the lowest if it came within about 0.6 eV of the hops. Every energy here is DFT's, but which sites a saddle joins, and the stability of each point in other directions, rest on that corrected potential.", "left_out": "The energies have no zero-point or thermal part, and no spin–orbit coupling. The cell is neutral, and the surface has no defects but those named."}, "known_errors": ["No measurement on a strained, capped, alloyed or partly covered metal was compared. Against 87 measured barriers on flat faces, mostly of metals, r²SCAN+rVV10's median error is 26% (0.08 eV), more often too high than too low, which misses our mark of 20%. Between cases that share an adatom or a substrate and differ by over 0.1 eV, it has the right order in 169 of 186 pairs, with a mean error of 47% of the mean difference. The measurements have errors too, and those of different laboratories sometimes differ severalfold. On the 67 that all three have, the median errors are 25% in r²SCAN+rVV10, 26% in PBEsol and 19% in RPBE.", "Against 26 measured adsorption energies of metal atoms, nearly all on metals, r²SCAN+rVV10's median error is 26% (0.53 eV; always guessing the measured median gives 15%), and it binds too strongly in 21. That misses our mark of 10%.", "A harder search from other starts, begun on another potential, was made for 24 random cases of this sort. It changed none of 31 barriers by over 0.03 eV, and 2 more had a value in only one of the searches. Rearranged structures are only met by chance, and it met one over 0.1 eV below the usual search's lowest in 1 of those cases. In one its lowest site was 1.6 eV (20%) higher.", "In 15 random cases on flat metals, two more layers with a finer k-mesh and more vacuum changed barriers by a mean of 0.01 eV (2% of their mean size) and at most 0.03 eV, and adsorption energies by a mean of 0.04 eV (1% or less of their mean size) and at most 0.14 eV. In 1 case the larger cell gave no barrier. In one more the two cells' lowest sites were unlike structures, 2.8 eV apart.", "In 11 random cases on flat metals, a wider cell changed barriers by a mean of 0.01 eV (3% of their mean size) and at most 0.07 eV, and adsorption energies by a mean of 0.04 eV (1% of their mean size) and at most 0.11 eV. In one more the two cells' lowest sites were unlike structures, 1.1 eV apart."], "meanings": "An adsorption energy is from the clean slab and the free atom, and is negative where the atom binds. A barrier for hopping is the highest saddle on the lowest route that was found from the adatom's lowest site to a copy of it, less that site's energy. A structure counts as rearranged, and not as a site, if an atom of the slab has left its place, or if the adatom lies over 2 Å below where it would touch the slab from above (by covalent radii). In an exchange the adatom takes a surface atom's place, and that atom becomes the adatom. Its barrier also counts from the lowest site.", "doubts": ["Some of these results are doubtful; see the notes after them."], "energies_eV": {"barrier for hopping, in the easiest direction": {"r²SCAN+rVV10": 0.107}, "barrier for exchange with a surface atom": {"r²SCAN+rVV10": 0.073, "PBEsol": 0.076, "RPBE": 0.185}, "adsorption energy": {"r²SCAN+rVV10": -2.507, "PBEsol": -3.157}, "energy after an exchange, from the adatom's lowest site": {"r²SCAN+rVV10": -2.953}, "adsorption energy in the rearranged structure": {"r²SCAN+rVV10": -5.353}}, "not_found": ["The barrier for hopping in the easiest direction isn't given in PBEsol, as PBEsol's lowest route runs below the site from which it starts, by 0.44 eV on the corrected potential, so the atom may be trapped on the way. That route's top lies 0.08 eV above the site.", "The barrier for hopping in the easiest direction isn't given in RPBE, as RPBE's lowest route shares its saddle with a downhill exchange, so the atom may be trapped on the way. That route's top lies 0.18 eV above the site.", "The adsorption energy isn't given in RPBE. Near r²SCAN+rVV10's site it converged to -3.08 eV, in a structure that its search didn't count as a site, and the lowest one that it did count has -2.37 eV."], "agreement_between_methods": ["The adsorption energy spans 0.650 eV among these 2 methods, or 23% of their mean size.", "They agree on the sign of each energy that more than one of them gives."], "rates_per_second": {"about": "At 25, 100, 250 and 400 °C, for crossing one copy of that saddle from the site that its barrier counts from, by transition-state theory with no tunnelling or recrossing. The prefactors haven't been checked against measurements, and an error of 0.1 eV in a barrier changes a rate 49-fold at 25 °C and 5.6-fold at 400 °C.", "hopping, in the easiest direction": {"prefactor": "6.2e12, 7.8e12, 1.1e13, 1.4e13 (assumed to be kT/h, so these rates may be tenfold off or more)", "note": "The barrier is under 3 kT from 250 °C in r²SCAN+rVV10. The motion is then no longer by separate hops, and the rate is only a scale.", "r²SCAN+rVV10": "9.7e10, 2.8e11, 1.0e12, 2.2e12"}, "exchange with a surface atom": {"prefactor": "6.2e12, 7.8e12, 1.1e13, 1.4e13 (assumed to be kT/h, so these rates may be tenfold off or more)", "note": "The barrier is under 3 kT from 25 °C in r²SCAN+rVV10 and PBEsol. The motion is then no longer by separate hops, and the rate is only a scale.", "r²SCAN+rVV10": "3.6e11, 8.0e11, 2.2e12, 4.0e12", "PBEsol": "3.2e11, 7.3e11, 2.0e12, 3.8e12", "RPBE": "4.6e9, 2.5e10, 1.8e11, 5.8e11", "fastest_over_slowest": "78, 33, 12, 6.9"}}, "routes_in_r²SCAN+rVV10": {"barrier for hopping, in the easiest direction": "Routes of this height span the whole plane. On the corrected potential one of them has 3 moves, of 2.1, 2.0 and 2.0 Å, and advances by (5.7, 0.0) Å.", "barrier for exchange with a surface atom": "On the corrected potential the Al atom that is pushed out ends 3.0 Å from where the adatom was."}, "sites_and_saddles_in_r²SCAN+rVV10": {"lowest site": {"place": "0.4 Å from an hcp hollow (above an atom of the second layer)", "nearest_neighbours_A": "1 Al at 2.52, 1 Al at 2.58, 1 Au at 2.62", "height_over_the_clean_slab's_outermost_atom_A": 1.67, "most_displaced_atom_of_the_slab": "Au, by 0.55 Å", "adatom's_Hirshfeld_moment_muB": 2.9, "cell's_moment_muB": 2.95, "change_in_the_work_function_eV": -0.28, "atoms_around_the_adatom_A": "Mo 0.00 0.00 0.00; Al -0.56 -1.90 -1.56; Al -1.98 0.72 -1.49; Au 1.48 1.13 -1.83; Al 2.18 -1.48 -1.46; Al -0.37 3.08 -1.59; Al -0.37 -0.03 -3.80; Al -3.39 -1.73 -1.67"}, "saddle of the hop": {"energy_over_the_lowest_site_eV": 0.107, "place": "0.3 Å from an fcc hollow (above no atom of the second layer)", "nearest_neighbours_A": "2 Al at 2.58, 1 Au at 2.62", "height_over_the_clean_slab's_outermost_atom_A": 1.78, "most_displaced_atom_of_the_slab": "Au, by 0.57 Å", "adatom's_Hirshfeld_moment_muB": 3.19, "cell's_moment_muB": 3.37, "change_in_the_work_function_eV": -0.29, "adatom's_rough_share_of_the_motion_along_the_path": 0.43, "atoms_around_the_adatom_A": "Mo 0.00 0.00 0.00; Al -1.41 -1.40 -1.65; Al 1.42 -1.40 -1.65; Au 0.01 1.86 -1.85; Al -2.62 1.19 -1.61; Al 2.63 1.19 -1.61"}, "saddle of the exchange": {"energy_over_the_lowest_site_eV": 0.073, "nearest_neighbours_A": "1 Al at 2.48, 1 Al at 2.49, 1 Au at 2.60", "height_over_the_clean_slab's_outermost_atom_A": 1.46, "most_displaced_atom_of_the_slab": "Al, by 0.70 Å", "adatom's_Hirshfeld_moment_muB": 2.46, "cell's_moment_muB": 2.58, "change_in_the_work_function_eV": -0.22, "adatom's_rough_share_of_the_motion_along_the_path": 0.23, "atoms_around_the_adatom_A": "Mo 0.00 0.00 0.00; Al -0.23 -2.14 -1.23; Al -1.97 0.89 -1.22; Au 1.80 1.09 -1.53; Al -0.13 -0.06 -3.08; Al 2.49 -1.52 -1.32; Al -0.11 3.00 -1.34; Al -3.03 -1.71 -1.41"}, "end of the exchange": {"energy_over_the_lowest_site_eV": -2.953, "nearest_neighbours_A": "1 Al at 2.51, 2 Al at 2.64, 1 Al at 2.67, 2 Al at 2.71, 1 Al at 2.73, 1 Al at 2.74, 1 Au at 2.98, 1 Au at 3.14", "height_over_the_clean_slab's_outermost_atom_A": -0.21, "most_displaced_atom_of_the_slab": "Al, by 2.33 Å, with its neighbours 1 Mo at 2.51, 1 Au at 2.57 Å", "place": "in the place of the atom that it pushed out", "adatom's_Hirshfeld_moment_muB": 0.0, "change_in_the_work_function_eV": 0.03, "atoms_around_the_adatom_A": "Mo 0.00 0.00 0.00; Al 0.68 1.19 2.10; Al 0.07 1.62 -2.08; Al -1.37 -0.83 -2.10; Al 1.42 -0.79 -2.12; Al -2.70 -0.09 0.24; Al -1.32 2.36 0.20; Al 1.30 -2.38 0.24; Al 2.73 0.03 0.20; Au -1.46 -2.59 0.18; Au 1.65 2.67 0.24; Al -2.78 1.60 -2.12; Al 0.06 -3.29 -2.12; Al 2.91 1.64 -2.11"}, "other site 1": {"energy_over_the_lowest_site_eV": 0.021, "place": "an hcp hollow (above an atom of the second layer)", "nearest_neighbours_A": "3 Al at 2.55", "height_over_the_clean_slab's_outermost_atom_A": 1.95, "most_displaced_atom_of_the_slab": "Au, by 0.13 Å", "adatom's_Hirshfeld_moment_muB": 3.1, "cell's_moment_muB": 3.21, "change_in_the_work_function_eV": -0.44, "atoms_around_the_adatom_A": "Mo 0.00 0.00 0.00; Al 1.48 0.86 -1.88; Al -1.49 0.85 -1.88; Al 0.00 -1.72 -1.88; Au 0.00 3.38 -2.03; Au 2.93 -1.70 -2.03; Au -2.93 -1.69 -2.03"}, "other site 2": {"energy_over_the_lowest_site_eV": 0.028, "place": "an fcc hollow (above no atom of the second layer)", "nearest_neighbours_A": "3 Al at 2.56", "height_over_the_clean_slab's_outermost_atom_A": 1.97, "most_displaced_atom_of_the_slab": "Au, by 0.11 Å", "adatom's_Hirshfeld_moment_muB": 3.14, "cell's_moment_muB": 3.16, "change_in_the_work_function_eV": -0.43, "atoms_around_the_adatom_A": "Mo 0.00 0.00 0.00; Al 0.00 1.71 -1.90; Al 1.48 -0.86 -1.90; Al -1.48 -0.86 -1.90; Au -2.91 1.68 -2.08; Au 2.91 1.68 -2.08; Au 0.00 -3.36 -2.08"}, "rearranged structure": {"energy_over_the_lowest_site_eV": -2.846, "nearest_neighbours_A": "3 Al at 2.66, 1 Au at 2.70, 2 Al at 2.72, 2 Al at 2.77, 2 Al at 2.89", "height_over_the_clean_slab's_outermost_atom_A": -0.14, "most_displaced_atom_of_the_slab": "Au, by 2.62 Å, with its neighbours 2 Al at 2.53, 1 Mo at 2.70 Å", "adatom's_Hirshfeld_moment_muB": 0.0, "change_in_the_work_function_eV": 0.04, "atoms_around_the_adatom_A": "Mo 0.00 0.00 0.00; Al 0.00 1.67 -2.08; Al 1.39 -0.76 -2.14; Al -1.39 -0.76 -2.14; Au 0.00 1.73 2.08; Al 1.36 -2.36 0.15; Al -1.36 -2.36 0.15; Al -2.77 0.05 0.13; Al 2.77 0.05 0.13; Al 1.47 2.49 0.17; Al -1.47 2.49 0.17; Al 0.00 -3.22 -2.21; Al -2.83 1.68 -2.21; Al 2.83 1.68 -2.21"}}, "in_the_other_searches": {"PBEsol": {"lowest site": {"place": "a bridge", "nearest_neighbours_A": "2 Al at 2.43, 1 Al at 2.62, 1 Au at 2.90", "size_of_the_adatom's_moment_muB": 1.85}, "saddle of the easiest hop": {"nearest_neighbours_A": "1 Al at 2.42, 1 Al at 2.52, 1 Au at 2.69, 1 Al at 2.75", "size_of_the_adatom's_moment_muB": 1.83}}, "RPBE": {"lowest site": {"place": "an hcp hollow (above an atom of the second layer)", "nearest_neighbours_A": "1 Al at 2.55, 2 Al at 2.56", "size_of_the_adatom's_moment_muB": 2.76}, "saddle of the easiest hop": {"nearest_neighbours_A": "1 Al at 2.49, 1 Al at 2.56, 1 Au at 2.77, 1 Al at 2.87", "size_of_the_adatom's_moment_muB": 2.37}}}, "clean_surface": {"work_function_eV": {"r²SCAN+rVV10": 4.14, "PBEsol": 4.13, "RPBE": 4.0}, "top_layer's_d_band_centre_from_the_Fermi_level_eV": {"r²SCAN+rVV10": {"Au": -5.1}}}, "free_atom": {"moment_muB": {"r²SCAN+rVV10": 6.0, "PBEsol": 6.0, "RPBE": 6.0}}, "notes_on_the_results": {"doubts": ["PBEsol converged on a lower minimum than the one given, which the search's last paths don't include, so it may have missed a lower site.", "RPBE converged on a lower minimum than the one given, which the search's last paths don't include, so it may have missed a lower site.", "The search met a structure in which the atom has gone beneath the surface, or displaced or reacted with its atoms, and which is 2.85 eV lower in r²SCAN+rVV10, 3.07 eV lower in PBEsol and 2.94 eV lower in RPBE. So any barriers are those of a metastable adatom, and the barrier to that structure, which wasn't calculated, may be lower.", "The methods give the adatom unlike spins at its lowest site, with 2.9 μB in r²SCAN+rVV10, 1.8 μB in PBEsol and 2.8 μB in RPBE."]}, "run_times": ["r²SCAN+rVV10 relaxation of a bulk metal in the DFT code (1 atoms): 7 s on 8 vCPUs (AMD EPYC).", "r²SCAN+rVV10 relaxation of a clean slab (64 atoms): 147 s on 16 vCPUs (AMD EPYC).", "search for sites and paths on the learned potential PET-MAD-S v1.6.0 (65 atoms): 568 s on 8 vCPUs (Intel Xeon).", "r²SCAN+rVV10 single points that steer the search in the DFT code, 16 runs (65 atoms): 10 to 32 s each on one H100.", "search for sites and paths on the learned potential PET-OMat-S v1.0.0, corrected to the DFT points so far, 16 runs (65 atoms): 293 to 1,704 s each on 8 vCPUs (AMD EPYC, Intel Xeon).", "r²SCAN+rVV10 points that settle a minimum, and its search for lower states, in the DFT code, 6 runs (65 atoms): 24 to 46 s each on one H100.", "r²SCAN+rVV10 points that settle a saddle, and its search for lower states, in the DFT code, 5 runs (65 atoms): 26 to 76 s each on one H100.", "r²SCAN+rVV10 single point of a clean slab, with the search for lower states, in the DFT code (64 atoms): 16 s on one H100.", "r²SCAN+rVV10 states of a free atom in the DFT code (1 atoms): 25 s on 8 vCPUs (AMD EPYC).", "PBEsol relaxation of a bulk metal in the DFT code (1 atoms): 5 s on 8 vCPUs (AMD EPYC).", "PBEsol relaxation of a clean slab, 2 runs (64 atoms): 11 to 22 s each on one H100.", "PBEsol single point of a clean slab, with the search for lower states, in the DFT code (64 atoms): 14 s on one H100.", "PBEsol states of a free atom in the DFT code (1 atoms): 10 s on 8 vCPUs (AMD EPYC).", "PBEsol points that settle a minimum, and its search for lower states, in the DFT code, 6 runs (65 atoms): 19 to 85 s each on one H100.", "PBEsol points that settle a saddle, and its search for lower states, in the DFT code, 10 runs (65 atoms): 25 to 47 s each on one H100.", "PBEsol single points that steer the search in the DFT code, 7 runs (65 atoms): 8 to 22 s each on one H100.", "RPBE relaxation of a bulk metal in the DFT code (1 atoms): 6 s on 8 vCPUs (AMD EPYC).", "RPBE relaxation of a clean slab, 2 runs (64 atoms): 11 to 20 s each on one H100.", "RPBE single point of a clean slab, with the search for lower states, in the DFT code (64 atoms): 13 s on one H100.", "RPBE states of a free atom in the DFT code (1 atoms): 9 s on 8 vCPUs (AMD EPYC).", "RPBE points that settle a minimum, and its search for lower states, in the DFT code, 7 runs (65 atoms): 20 to 175 s each on one H100.", "RPBE points that settle a saddle, and its search for lower states, in the DFT code, 10 runs (65 atoms): 24 to 55 s each on one H100.", "RPBE single points that steer the search in the DFT code, 9 runs (65 atoms): 11 to 20 s each on one H100."]}